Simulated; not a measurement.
{"formula": "CoRe2O8·4H2O", "space_group": "P-1", "property": "electric field gradients and quadrupole couplings", "method": {"name": "r²SCAN+U+rVV10 (U = 2.3 eV on Co)", "program": "dft", "known_error": "In our tests on 74 crystals, none a known magnet or with a U, 83 quadrupole couplings lay typically 10% from the measured ones, but small ones can be far off, and in four salts with nearly degenerate d orbitals Fe's Mössbauer splittings were mostly 1.6 to 3 times too large."}, "notes": ["The gradients are for atoms at rest. Vzz is the tensor's principal value of largest size. A coupling is the size of eQVzz/h, for the isotope's tabulated quadrupole moment Q (Stone, IAEA, INDC(NDS)-0833, 2021). A site's number counts its element's sites in the structure's order. The gradients are calculated with harder PAW data than usual, which can change the gradients at elements other than Re by about a tenth.", "Spin–orbit coupling is left out, which can move the gradients at and beside Re. In our tests it moved some heavy elements' by next to nothing, and Bi's in Bi₂Se₃ by over half.", "The gradients are those of the magnetic state, whose order, uneven filling of the orbitals or slight distortion can give a site a gradient or an asymmetry that the structure's symmetry forbids. Where it makes a site's atoms differ, the largest is given. An NQR line leaves out the hyperfine field of that order, which would split it.", "Our tests had no ²H. Where water or a CH₃, NH₃ or NH₄ group turns, a measured coupling is an average, and can be far smaller.", "The remaining notes are on the crystal's structure and ground state.", "In our tests on oxides, the gap in r²SCAN with a U missed measured ones by 0.5 eV on average, and was about as often too wide as too narrow.", "r²SCAN+U+rVV10 can choose the wrong magnetic order, or give one to a crystal that really has none."], "caution": "Some of these results are doubtful; see the notes after them.", "values": {"sites": {"Co": {"Vzz_1e21_V_per_m2": -11.0, "asymmetry": 0.35, "isotope": "59Co", "quadrupole_coupling_size_MHz": 112, "highest_NQR_line_MHz": 23.6}, "Re": {"Vzz_1e21_V_per_m2": 4.12, "asymmetry": 0.99, "isotope": "187Re", "quadrupole_coupling_size_MHz": 193, "highest_NQR_line_MHz": 51.2}, "O1": {"Vzz_1e21_V_per_m2": -14.2, "asymmetry": 0.68, "isotope": "17O", "quadrupole_coupling_size_MHz": 8.77, "highest_NQR_line_MHz": 2.45}, "O2": {"Vzz_1e21_V_per_m2": -13.7, "asymmetry": 0.7, "isotope": "17O", "quadrupole_coupling_size_MHz": 8.48, "highest_NQR_line_MHz": 2.36}, "O3": {"Vzz_1e21_V_per_m2": 3.98, "asymmetry": 0.34, "isotope": "17O", "quadrupole_coupling_size_MHz": 2.46, "highest_NQR_line_MHz": 0.723}, "O4": {"Vzz_1e21_V_per_m2": 3.46, "asymmetry": 0.09, "isotope": "17O", "quadrupole_coupling_size_MHz": 2.14, "highest_NQR_line_MHz": 0.641}, "O5": {"Vzz_1e21_V_per_m2": 2.76, "asymmetry": 0.16, "isotope": "17O", "quadrupole_coupling_size_MHz": 1.71, "highest_NQR_line_MHz": 0.511}, "O6": {"Vzz_1e21_V_per_m2": 2.84, "asymmetry": 0.24, "isotope": "17O", "quadrupole_coupling_size_MHz": 1.75, "highest_NQR_line_MHz": 0.52}, "H1": {"Vzz_1e21_V_per_m2": 3.57, "asymmetry": 0.14, "isotope": "2H", "quadrupole_coupling_size_MHz": 0.247, "highest_NQR_line_MHz": 0.194}, "H2": {"Vzz_1e21_V_per_m2": 3.54, "asymmetry": 0.14, "isotope": "2H", "quadrupole_coupling_size_MHz": 0.245, "highest_NQR_line_MHz": 0.192}, "H3": {"Vzz_1e21_V_per_m2": 3.58, "asymmetry": 0.13, "isotope": "2H", "quadrupole_coupling_size_MHz": 0.248, "highest_NQR_line_MHz": 0.194}, "H4": {"Vzz_1e21_V_per_m2": 3.55, "asymmetry": 0.13, "isotope": "2H", "quadrupole_coupling_size_MHz": 0.245, "highest_NQR_line_MHz": 0.192}}}, "structure": {"cell": {"a": 6.842, "b": 6.263, "c": 6.992, "alpha": 65.76, "beta": 70.64, "gamma": 71.7}, "sites": [["Co", "1a", 0, 0, 0], ["Re", "2i", 0.4283, 0.6706, 0.709], ["O", "2i", 0.0215, 0.3389, 0.776], ["O", "2i", 0.1358, 0.0799, 0.1779], ["O", "2i", 0.2968, 0.8986, 0.814], ["O", "2i", 0.3053, 0.3158, 0.3866], ["O", "2i", 0.3251, 0.7148, 0.4985], ["O", "2i", 0.3946, 0.3994, 0.9079], ["H", "2i", 0.1294, 0.3347, 0.6442], ["H", "2i", 0.0988, 0.5356, 0.2677], ["H", "2i", 0.1988, -0.045, 0.2935], ["H", "2i", 0.2369, 0.1834, 0.0883]], "relaxed_in": "r²SCAN+U+rVV10 (U = 2.3 eV on Co)", "starting_structure": "a calculated one from the Materials Project"}, "ground_state": {"method": "r²SCAN+U+rVV10", "program": "dft", "energy_above_hull_meV_per_atom": 0, "magnetic_order": "ferromagnetic", "kind_of_order_is_decided_in_this_method": false}, "notes_on_the_results": {"notes": ["By Löwdin's projections, Re's d orbitals hold 4.58 electrons, and dxy + dx²−y² − (dxz + dyz)/2 − dz² is +0.02, with z along the axis of Vzz. These counts move charge from anions to cations, so they compare only between sites with like neighbours, and to about 0.03 electron. A positive imbalance makes Vzz more positive, but uneven p orbitals, which aren't counted, often outweigh it.", "Where the asymmetry is near 1, Vzz's sign and axis say little.", "The remaining notes are on the crystal's structure and ground state.", "The magnetic order is undecided, since the lowest states are too close to rank with confidence.", "The electrons with a U may settle in several states, and this is the lowest that a search found in this cell."]}, "run_times": {"this_property": ["r²SCAN+U+rVV10 single point with electric field gradients (23 atoms, 180 k-points, spin-polarised, 800 eV cutoff): 2.1 min on 16 vCPUs (AMD EPYC).", "r²SCAN+U+rVV10 single point (23 atoms, 180 k-points, spin-polarised): 66 s on 16 vCPUs (AMD EPYC).", "Together these used 51 vCPU-minutes."]}}